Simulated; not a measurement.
{"formula": "YAsO3", "space_group": "R3m", "property": "spin–orbit splittings at the band edges", "method": {"name": "r²SCAN with spin–orbit coupling", "program": "dft", "known_error": "In our tests on 11 semiconductors with no atom heavier than tellurium, r²SCAN's split-off energies were typically 5% under the measured ones (in Carrier and Wei, arXiv:cond-mat/0403409), while its gaps are usually too narrow, and its spin splittings have had only one test against measurement (Sakano et al., arXiv:1205.3005)."}, "notes": ["The bands, and so the gap, were made self-consistent with spin–orbit coupling, with no atom moved.", "Coordinates of k are in the reciprocal axes of the conventional cell.", "The remaining notes are on the crystal's structure and ground state.", "The gap in r²SCAN is typically 20 to 30% too narrow, by our tests."], "values": {"r²SCAN_gap_without_the_coupling_eV": 4.67, "r²SCAN_gap_with_the_coupling_eV": 4.66, "valence_top_at": "near k = (0.31, 0.39, 0.5)", "conduction_bottom_at": "zone-boundary point k = (0.5, 0, 0.5)", "valence_spin_splitting_meV": 11, "conduction_spin_splitting_meV": 0, "conduction_spin_splitting_coefficient_α_eV_Å": 0.07}, "structure": {"cell": {"a": 6.092, "c": 8.114}, "sites": [["Y", "3a", 0, 0, 0], ["As", "3a", 0, 0, 0.3554], ["O", "9b", 0.1922, 0.8078, 0.8983]], "relaxed_in": "r²SCAN", "starting_structure": "a calculated one from the Alexandria database"}, "ground_state": {"method": "r²SCAN", "program": "dft", "energy_above_hull_meV_per_atom": 77, "magnetic_order": "none"}, "notes_on_the_results": {"notes": ["Without the coupling, neither edge is a threefold level that lies clear of the other bands, so no split-off energy is given.", "Spins at the valence edge: the band's two branches lie 11 meV apart. The edge is a valley away from the k-points at which time reversal makes them meet, so it has no linear coefficient.", "Spins at the conduction edge: the band's two branches lie within 1 meV of each other. Near the zone-boundary point k = (0.5, 0, 0.5) they part by 2αk, with a linear coefficient α of 0.07 eV Å roughly across [2 1 −1] and next to nothing along it. The spins mix Rashba's pattern with Dresselhaus's. Their component along any one axis makes up at most 56% of their squared length, with each direction of k weighted by its splitting squared. The points that are equivalent to it, or nearly, have other axes, and over them all the share is 37%. Rashba's pattern makes up 77% of the spins' squared length, with the same weights."]}, "run_times": {"this_property": ["r²SCAN+SOC single point with band energies (5 atoms, 108 k-points, with a search for the band edges over many further k-points): 6 s on 16 vCPUs (AMD EPYC)."]}}